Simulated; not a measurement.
{"formula": "WTeCl9", "space_group": "P-1", "property": "effective masses", "method": {"name": "r²SCAN+U+rVV10 without spin–orbit coupling or phonons, as the bare bands' conductivity masses, averaged over each edge's carriers at 300 K", "program": "The DFT code and BoltzTraP2 26.3.1"}, "notes": ["A carrier's mass is the harmonic mean over directions.", "The distance to the next band is the least at one k-point, among the states within 0.1 eV of the edge.", "A density-of-states mass is that of one band with both spins which would hold as many carriers.", "Spin–orbit coupling on its heavy atoms can change the masses markedly.", "The moments are held in their order, which a real crystal may have lost at 300 K. Another order, even of nearly the same energy, can halve or double a heavy mass.", "These masses can depend strongly on the U, and with the same U two codes differed by a quarter in one of our tests. Real carriers in such a crystal may hop as small polarons, which are left out.", "Coordinates of k are in the reciprocal axes of the conventional cell.", "The remaining notes are on the crystal's structure and ground state.", "The magnetic orders were compared without spin–orbit coupling, which is strong on W, and can change which is lowest.", "r²SCAN+U+rVV10 can choose the wrong magnetic order, or give one to a crystal that really has none.", "A U can give moments to a compound with one d electron that really has none, as it does the metal SrVO₃, and VO₂, whose ions really pair."], "caution": "Some of these results are doubtful; see the notes after them.", "structure": {"cell": {"a": 6.3, "b": 9.165, "c": 11.06, "alpha": 73.57, "beta": 74.67, "gamma": 88.82}, "sites": [["W", "2i", 0.073, 0.2573, 0.2964], ["Te", "2i", 0.3738, 0.3273, 0.8327], ["Cl", "2i", 0.0001, 0.3037, 0.0882], ["Cl", "2i", 0.067, 0.4947, 0.6947], ["Cl", "2i", 0.1688, 0.2472, 0.4818], ["Cl", "2i", 0.1888, 0.1084, 0.8329], ["Cl", "2i", 0.2278, 0.0315, 0.2848], ["Cl", "2i", 0.2718, 0.8549, 0.6113], ["Cl", "2i", 0.3774, 0.8072, 0.0622], ["Cl", "2i", 0.3993, 0.6379, 0.3765], ["Cl", "2i", 0.4262, 0.3893, 0.1697]], "relaxed_in": "r²SCAN+U+rVV10 (U = 3 eV on W)", "starting_structure": "a calculated one from the Materials Project"}, "values": {"electron_mass_mₑ": 6.6, "electron_masses_by_direction_mₑ": {"at 9° from [1−11]": 3.5, "at 28° from [11−1]": 7.0, "at 13° from [011]": 44}, "electron_density_of_states_mass_mₑ": 5.2, "effective_density_of_conduction_states_at_300_K_per_cm3": 3e+20, "conduction_bottom_at": "zone-boundary point k = (0, 0, 0.5)", "distance_to_the_next_conduction_band_of_its_spin_eV": 0.0, "distance_to_the_conduction_bottom_of_the_other_spin_eV": 0.51, "hole_mass_mₑ": 4.2, "hole_masses_by_direction_mₑ": {"at 7° from the normal to the bc plane": 2.6, "at 8° from c": 5.2, "at 4° from the normal to the ac plane": 7.9}, "hole_density_of_states_mass_mₑ": 2.1, "effective_density_of_valence_states_at_300_K_per_cm3": 7.7e+19, "valence_top_at": "Γ", "distance_to_the_next_valence_band_of_its_spin_eV": 0.03, "distance_to_the_valence_top_of_the_other_spin_eV": 0.99}, "ground_state": {"method": "r²SCAN+U+rVV10", "program": "dft", "energy_above_hull_meV_per_atom": 6, "magnetic_order": "ferromagnetic", "kind_of_order_is_decided_in_this_method": false}, "notes_on_the_results": {"notes": ["HSE06 puts the conduction bottom at zone-boundary point k = (0, 0.5, 0), so the electrons' masses may differ from these.", "The remaining notes are on the crystal's structure and ground state.", "The magnetic order is undecided, since the lowest states are too close to rank with confidence.", "The gap depends on the order: in r²SCAN+U+rVV10 and on the same k-points, another state, with opposed spins and no net moment, has a gap that is 0.17 eV wider.", "The gap in r²SCAN+U+rVV10 may be too narrow, but a U on Mo or W can also open a gap in a crystal that is really a metal."], "on_the_method": {"known_error": "We have no test on magnets or on crystals of molecules or on bands as narrow as its electrons' and holes', whose masses depend strongly on the functional and the U, and whose real carriers often hop as small polarons."}}, "run_times": {"this_property": ["r²SCAN+U+rVV10 single point with band energies, 5 runs (22 atoms, 72 k-points, spin-polarised): from 19 s (bands at 1 k-point) to 3.9 min (bands at 320 k-points) on 16 vCPUs, summing to 7.5 min.", "BoltzTraP2, band interpolation and Boltzmann transport (22 atoms, 6 bands, 316 irreducible k-points): 3 s on 4 vCPUs (AMD EPYC).", "Together these used 2.0 vCPU-hours."]}}